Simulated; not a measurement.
{"series": "added HF, on a rearranged form of hydroxylated α-Al₂O₃(1-102), with terminal OH and bridging OH", "what_changes": "the coverage", "about": "These values are gathered from the members' own records, and the series may have further members that aren't given here. A pair of members is compared in the methods that have both. The methods disagree on it if two put it in opposite orders, each by more than any stated margin, and it's otherwise too close to tell if one is within that margin. Signs are counted likewise. A percentage is null where the mean size is within the margin. Agreement between methods doesn't show that they're right.", "quantities": [{"quantity": "the mean energy of HF(g) → HF(surface, split or whole), in eV", "methods_and_checks": ["r²SCAN+rVV10, on the lowest structures that a search on learned potentials and DFT's relaxations found. A mean or a change counts from the starting surface. RPBE, rev-vdW-DF2 and HSE06 are single points on the r²SCAN+rVV10 structures and lattice, and of those only rev-vdW-DF2 has dispersion. The cell keeps the untreated lattice, so a modified layer can be strained. Energies have no zero-point, thermal or spin–orbit terms, and none is a barrier. These values haven't been checked against measurements. The starting surface is a rearranged form, which a search with nothing added found below the surface as it was first made."], "members": [{"member": "0.8 per nm², or 1/5 for each (1×1) cell of the unreconstructed face", "note": "The added atoms lie on the surface, and break none of its back bonds. Still whole: 0 of the 1 HF.", "r²SCAN+rVV10": -2.44, "RPBE": -1.81, "rev-vdW-DF2": -2.17, "HSE06": -2.18}, {"member": "1.6 per nm², or 2/5 for each (1×1) cell of the unreconstructed face", "note": "The added atoms lie on the surface, and break none of its back bonds. Still whole: 0 of the 2 HF.", "r²SCAN+rVV10": -2.43, "RPBE": -1.81, "rev-vdW-DF2": -2.19, "HSE06": -2.16}, {"member": "3.3 per nm², or 4/5 for each (1×1) cell of the unreconstructed face", "note": "The added atoms lie on the surface, and break none of its back bonds. Still whole: 0 of the 4 HF.", "r²SCAN+rVV10": -2.41, "RPBE": -1.72, "rev-vdW-DF2": -2.17, "HSE06": -2.1}, {"member": "4.9 per nm², or 6/5 for each (1×1) cell of the unreconstructed face", "note": "The added atoms lie on the surface, and break none of its back bonds. Still whole: 0 of the 6 HF. Formed, and still on the surface: 1 H₂O.", "r²SCAN+rVV10": -2.2, "RPBE": -1.52, "rev-vdW-DF2": -1.97, "HSE06": -1.9}, {"member": "6.6 per nm², or 8/5 for each (1×1) cell of the unreconstructed face", "note": "The added atoms lie on the surface, and break none of its back bonds. Still whole: 0 of the 8 HF. Formed, and still on the surface: 3 H₂O.", "r²SCAN+rVV10": -1.94, "RPBE": -1.3, "rev-vdW-DF2": -1.72, "HSE06": -1.65}], "agreement": {"margin": 0.03, "all methods": {"on_each_member's_sign": {"agree": 5, "disagree": 0}, "on_each_pair's_order": {"agree": 7, "disagree": 0, "too_close_to_tell": 3}}, "RPBE against r²SCAN+rVV10": {"on_each_member's_sign": {"agree": 5, "disagree": 0}, "on_each_pair's_order": {"agree": 7, "disagree": 0, "too_close_to_tell": 3}, "mean_difference": 0.652, "mean_absolute_difference_as_percent_of_the_mean_size": 28.5, "mean_absolute_difference_in_changes_between_members_as_percent_of_their_mean_size": 15.4}, "rev-vdW-DF2 against r²SCAN+rVV10": {"on_each_member's_sign": {"agree": 5, "disagree": 0}, "on_each_pair's_order": {"agree": 7, "disagree": 0, "too_close_to_tell": 3}, "mean_difference": 0.24, "mean_absolute_difference_as_percent_of_the_mean_size": 10.5, "mean_absolute_difference_in_changes_between_members_as_percent_of_their_mean_size": 8.9}, "HSE06 against r²SCAN+rVV10": {"on_each_member's_sign": {"agree": 5, "disagree": 0}, "on_each_pair's_order": {"agree": 7, "disagree": 0, "too_close_to_tell": 3}, "mean_difference": 0.286, "mean_absolute_difference_as_percent_of_the_mean_size": 12.5, "mean_absolute_difference_in_changes_between_members_as_percent_of_their_mean_size": 10.6}}}, {"quantity": "the rise of the vacuum level over the slab's inside, in eV", "methods_and_checks": ["r²SCAN+rVV10, on the lowest structures that a search on learned potentials and DFT's relaxations found. A mean or a change counts from the starting surface. RPBE, rev-vdW-DF2 and HSE06 are single points on the r²SCAN+rVV10 structures and lattice, and of those only rev-vdW-DF2 has dispersion. The cell keeps the untreated lattice, so a modified layer can be strained. Energies have no zero-point, thermal or spin–orbit terms, and none is a barrier. These values haven't been checked against measurements. The starting surface is a rearranged form, which a search with nothing added found below the surface as it was first made."], "members": [{"member": "0.8 per nm², or 1/5 for each (1×1) cell of the unreconstructed face", "r²SCAN+rVV10": -0.22, "RPBE": -0.21, "rev-vdW-DF2": -0.23, "HSE06": -0.21}, {"member": "1.6 per nm², or 2/5 for each (1×1) cell of the unreconstructed face", "r²SCAN+rVV10": 0.03, "RPBE": 0.04, "rev-vdW-DF2": 0.01, "HSE06": 0.05}, {"member": "3.3 per nm², or 4/5 for each (1×1) cell of the unreconstructed face", "r²SCAN+rVV10": 0.71, "RPBE": 0.7, "rev-vdW-DF2": 0.66, "HSE06": 0.76}, {"member": "4.9 per nm², or 6/5 for each (1×1) cell of the unreconstructed face", "r²SCAN+rVV10": 0.89, "RPBE": 0.89, "rev-vdW-DF2": 0.83, "HSE06": 0.96}, {"member": "6.6 per nm², or 8/5 for each (1×1) cell of the unreconstructed face", "r²SCAN+rVV10": 0.93, "RPBE": 0.92, "rev-vdW-DF2": 0.86, "HSE06": 1.01}], "agreement": {"margin": 0.03, "all methods": {"on_each_member's_sign": {"agree": 4, "disagree": 0, "too_close_to_tell": 1}, "on_each_pair's_order": {"agree": 9, "disagree": 0, "too_close_to_tell": 1}}, "RPBE against r²SCAN+rVV10": {"on_each_member's_sign": {"agree": 4, "disagree": 0, "too_close_to_tell": 1}, "on_each_pair's_order": {"agree": 9, "disagree": 0, "too_close_to_tell": 1}, "mean_difference": 0.0, "mean_absolute_difference_as_percent_of_the_mean_size": 1.4, "mean_absolute_difference_in_changes_between_members_as_percent_of_their_mean_size": 1.9}, "rev-vdW-DF2 against r²SCAN+rVV10": {"on_each_member's_sign": {"agree": 4, "disagree": 0, "too_close_to_tell": 1}, "on_each_pair's_order": {"agree": 9, "disagree": 0, "too_close_to_tell": 1}, "mean_difference": -0.042, "mean_absolute_difference_as_percent_of_the_mean_size": 7.6, "mean_absolute_difference_in_changes_between_members_as_percent_of_their_mean_size": 5.1}, "HSE06 against r²SCAN+rVV10": {"on_each_member's_sign": {"agree": 4, "disagree": 0, "too_close_to_tell": 1}, "on_each_pair's_order": {"agree": 10, "disagree": 0}, "mean_difference": 0.046, "mean_absolute_difference_as_percent_of_the_mean_size": 8.3, "mean_absolute_difference_in_changes_between_members_as_percent_of_their_mean_size": 6.0}}}, {"quantity": "the energy to take off H₂O(g), in eV", "methods_and_checks": ["r²SCAN+rVV10. Each value is one local removal from the lowest structure that a search found, with ligands from within 5 Å. What stays behind was only relaxed, so a value is an upper bound, and can jump by several eV between members with the atom that was within reach and how well its hole heals. All the methods share those structures, so their agreement doesn't make such a jump a trend in etching. None has been checked against a measurement. RPBE, rev-vdW-DF2 and HSE06 are single points on the r²SCAN+rVV10 structures and lattice, and of those only rev-vdW-DF2 has dispersion. The cell keeps the untreated lattice, so a modified layer can be strained. Energies have no zero-point, thermal or spin–orbit terms, and none is a barrier."], "members": [{"member": "0.8 per nm², or 1/5 for each (1×1) cell of the unreconstructed face", "note": "Bonds cut: 1 Al–O. It had 2 of its 2 ligands already. With the rest in its lowest known form it would be 1.87 eV in r²SCAN+rVV10.", "r²SCAN+rVV10": 1.97, "RPBE": 1.11, "rev-vdW-DF2": 1.73, "HSE06": 1.63}, {"member": "1.6 per nm², or 2/5 for each (1×1) cell of the unreconstructed face", "note": "Bonds cut: 1 O–H and 1 Al–O. It had 1 of its 2 ligands, and took 1 from other atoms.", "r²SCAN+rVV10": 1.86, "RPBE": 1.2, "rev-vdW-DF2": 1.71, "HSE06": 1.56}, {"member": "3.3 per nm², or 4/5 for each (1×1) cell of the unreconstructed face", "note": "Bonds cut: 1 Al–O and 1 O–H. It had 1 of its 2 ligands, and took 1 from other atoms. With the rest in its lowest known form it would be 1.84 eV in r²SCAN+rVV10.", "r²SCAN+rVV10": 2.13, "RPBE": 1.22, "rev-vdW-DF2": 1.9, "HSE06": 1.75}, {"member": "4.9 per nm², or 6/5 for each (1×1) cell of the unreconstructed face", "note": "Bonds cut: none. It had 2 of its 2 ligands already.", "r²SCAN+rVV10": 0.81, "RPBE": 0.27, "rev-vdW-DF2": 0.7, "HSE06": 0.56}, {"member": "6.6 per nm², or 8/5 for each (1×1) cell of the unreconstructed face", "note": "Bonds cut: none. It had 2 of its 2 ligands already.", "r²SCAN+rVV10": 0.72, "RPBE": 0.18, "rev-vdW-DF2": 0.62, "HSE06": 0.47}], "agreement": {"margin": 0.03, "all methods": {"on_each_member's_sign": {"agree": 5, "disagree": 0}, "on_each_pair's_order": {"agree": 8, "disagree": 1, "too_close_to_tell": 1}}, "RPBE against r²SCAN+rVV10": {"on_each_member's_sign": {"agree": 5, "disagree": 0}, "on_each_pair's_order": {"agree": 8, "disagree": 1, "too_close_to_tell": 1}, "mean_difference": -0.702, "mean_absolute_difference_as_percent_of_the_mean_size": 46.9, "mean_absolute_difference_in_changes_between_members_as_percent_of_their_mean_size": 26.6}, "rev-vdW-DF2 against r²SCAN+rVV10": {"on_each_member's_sign": {"agree": 5, "disagree": 0}, "on_each_pair's_order": {"agree": 9, "disagree": 0, "too_close_to_tell": 1}, "mean_difference": -0.166, "mean_absolute_difference_as_percent_of_the_mean_size": 11.1, "mean_absolute_difference_in_changes_between_members_as_percent_of_their_mean_size": 10.1}, "HSE06 against r²SCAN+rVV10": {"on_each_member's_sign": {"agree": 5, "disagree": 0}, "on_each_pair's_order": {"agree": 10, "disagree": 0}, "mean_difference": -0.304, "mean_absolute_difference_as_percent_of_the_mean_size": 20.3, "mean_absolute_difference_in_changes_between_members_as_percent_of_their_mean_size": 8.8}}}, {"quantity": "the energy to take off AlF₃(g), in eV", "methods_and_checks": ["r²SCAN+rVV10. Each value is one local removal from the lowest structure that a search found, with ligands from within 5 Å. What stays behind was only relaxed, so a value is an upper bound, and can jump by several eV between members with the atom that was within reach and how well its hole heals. All the methods share those structures, so their agreement doesn't make such a jump a trend in etching. None has been checked against a measurement. RPBE, rev-vdW-DF2 and HSE06 are single points on the r²SCAN+rVV10 structures and lattice, and of those only rev-vdW-DF2 has dispersion. The cell keeps the untreated lattice, so a modified layer can be strained. Energies have no zero-point, thermal or spin–orbit terms, and none is a barrier."], "members": [{"member": "3.3 per nm², or 4/5 for each (1×1) cell of the unreconstructed face", "note": "Bonds cut: 5 Al–O and 2 Al–F. It had 1 of its 3 ligands, and took 2 from other atoms.", "r²SCAN+rVV10": 6.23, "RPBE": 4.2, "rev-vdW-DF2": 5.55, "HSE06": 5.38}, {"member": "4.9 per nm², or 6/5 for each (1×1) cell of the unreconstructed face", "note": "Bonds cut: 5 Al–O and 2 Al–F. It had 1 of its 3 ligands, and took 2 from other atoms.", "r²SCAN+rVV10": 5.27, "RPBE": 3.4, "rev-vdW-DF2": 4.71, "HSE06": 4.44}, {"member": "6.6 per nm², or 8/5 for each (1×1) cell of the unreconstructed face", "note": "Bonds cut: 5 Al–O and 2 Al–F. It had 1 of its 3 ligands, and took 2 from other atoms.", "r²SCAN+rVV10": 4.3, "RPBE": 2.64, "rev-vdW-DF2": 3.78, "HSE06": 3.57}], "agreement": {"margin": 0.03, "all methods": {"on_each_member's_sign": {"agree": 3, "disagree": 0}, "on_each_pair's_order": {"agree": 3, "disagree": 0}}, "RPBE against r²SCAN+rVV10": {"on_each_member's_sign": {"agree": 3, "disagree": 0}, "on_each_pair's_order": {"agree": 3, "disagree": 0}, "mean_difference": -1.85, "mean_absolute_difference_as_percent_of_the_mean_size": 35.2, "mean_absolute_difference_in_changes_between_members_as_percent_of_their_mean_size": 19.2}, "rev-vdW-DF2 against r²SCAN+rVV10": {"on_each_member's_sign": {"agree": 3, "disagree": 0}, "on_each_pair's_order": {"agree": 3, "disagree": 0}, "mean_difference": -0.587, "mean_absolute_difference_as_percent_of_the_mean_size": 11.1, "mean_absolute_difference_in_changes_between_members_as_percent_of_their_mean_size": 8.3}, "HSE06 against r²SCAN+rVV10": {"on_each_member's_sign": {"agree": 3, "disagree": 0}, "on_each_pair's_order": {"agree": 3, "disagree": 0}, "mean_difference": -0.803, "mean_absolute_difference_as_percent_of_the_mean_size": 15.3, "mean_absolute_difference_in_changes_between_members_as_percent_of_their_mean_size": 6.2}}}]}